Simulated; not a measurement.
{"defect": "a vacancy of As", "place": "7.8 Å into the Al₀.₂₅Ga₀.₇₅As from interface 2, the (001) interface of Al₀.₂₅Ga₀.₇₅As under GaAs", "stack": "Al₀.₂₅Ga₀.₇₅As on GaAs(001)", "series": ["the As vacancy in a stack of Al₀.₂₅Ga₀.₇₅As on GaAs(001), by its depth at interface 1, the (001) interface of GaAs under Al₀.₂₅Ga₀.₇₅As"], "model": "The clean cell has 192 atoms and is 11.3 × 11.3 Å in the plane. It repeats 18 Å of GaAs and 16 Å of Al₀.₂₅Ga₀.₇₅As, with no vacuum. The cell is a coherent (001) superlattice of 18 Å of GaAs and 16 Å of Al₀.₂₅Ga₀.₇₅As, with GaAs's r²SCAN lattice constant in the plane (a = 5.668 Å). An alloy is ordered, so that each site's four neighbours have their sublattice's mean composition, and its band edges differ somewhat from a random one's. The alloy's cation planes are in turn pure Ga and half Al, so its nearest Al lies 3.5 Å from interface 1 and 0.7 Å from interface 2. It was built from the ideal lattices, and r²SCAN relaxed its atoms and its period.", "method": "Plane-wave PAW DFT in our DFT code, with waves that fade out about a cutoff of 510 eV and end at 561, the one k-point (¼, ¼, ¼) and 0.01 eV of Gaussian smearing. The meta-GGA r²SCAN and the screened hybrid HSE06 each relaxed all the atoms, at a fixed lattice. The learned potential PET-MAD, which knows no charge, relaxed 70 starts near this site and proposed 32 forms. Rough neutral single points, and then the relaxed states' orbitals, suggested which charges could be stable with the Fermi level between about -0.2 and 1.5 eV on HSE06's scale below. No charge past ±4 was tried, nor past ±2 in a cell that differs from the clean one only by an O atom or an added H. r²SCAN relaxed the likeliest forms, and some that were built by rule, with the charge +3, +2, +1, 0, −1, −2, −3 or −4. In each charge that it held, it also relaxed any new form among the lowest two that another learned potential found from those forms and 32 or more distortions. That search had two rounds, whose starts and forms are counted together, repeats included. The second had more and other distortions, and handed up to twice as many forms to r²SCAN. HSE06 relaxed the lowest of them and further starts, with the charge +3, +2, +1, 0, −1, −2 or −3. Each charge's lowest state was then solved again, in every functional, with a free spin and a search for lower electronic states. A charge counts only if it stays at the defect. Its periodic images are removed by this study's own solution of Komsa and Pasquarello's model, with a Gaussian charge and a fitted dipole between layers of calculated permittivity, lined up at the far atoms. As a check, HSE06 relaxed each state again in a cell of twice the area, without that search. A layer's band edges are calculated apart, in the same functional on a k-mesh, and lined up by the potential at its inner atoms. They are the bulk material's, and lack a thin layer's confinement, though a monolayer's are those of the lone sheet. A crystal's have r²SCAN's shift from spin–orbit coupling, which nothing else has, and a glass's lie in the tails of its bands. No energy has vibrations or temperature.", "known_errors": "Against 10 measured levels of dangling bonds at Si and SiC under SiO₂, HSE06 was 0.58 eV off on average (28% of the gap). That failed our check, as it did no better between like cases than predicting no change. On Si its +1/0 levels were on average 0.31 eV too low (28%), and its 0/−1 levels 0.13 eV too high (12%). On SiC those of a C adatom over a second-layer C, which may not be the measured centre, were 2.01 eV too high (62%). Against 46 measured levels of main-group defects in bulk crystals, placed in the middle of such stacks' channels, HSE06 gave a value for 43, and was 0.13 eV off on average (7% of the gap). That missed our marks, but beat predicting no change between like cases. Against 24 measured levels of transition metals placed likewise, HSE06 was 0.18 eV off on average (13% of the gap). That passed our check. Against 7 measured valence offsets of heterojunctions, HSE06 was 0.12 eV off on average (23% of their size). That missed our marks, but beat predicting no change between like cases. HSE06's isotropic hyperfine couplings were a median of 22% from 9 measured ones. That missed our marks, but beat predicting no change between like cases. A 4×4 k-mesh moved r²SCAN's formation energies of seven defects by up to 0.03 eV (about 1%) in a stack on Si that is 12 Å wide, and a Si vacancy's by 0.18 eV (about 5%) in one of 11 Å. The search for forms had one round unless the method says two, and it can miss a lower one, above all in a glass. After one round, a harder search put some charge over 0.1 eV lower in r²SCAN in 18 of 70 random defects, by 0.55 eV on average (19% of those formation energies) and up to 1.3. After two, a third round did so in 8 of 50 others, by 0.47 eV on average (23% of those formation energies) and up to 1.0. A state with fewer than two unpaired electrons had our DFT code's light search for lower electronic states, and its standard one lowered none of 180 such states. In 139 defects, VASP's r²SCAN levels on the same structures differed by 0.02 eV on average (0.8% of the first layer's HSE06 gap).", "notes": ["In charge −1 the atoms ended in different forms in HSE06 and r²SCAN, so part of their difference is one of structure.", "A cell of twice the area moves HSE06's energy of charge −2 by +0.17 eV and −3 by +0.16 eV, so the values aren't converged to better than that.", "At a level outside the gap of GaAs, one of the two charges would in time give its carrier to those bands. It stays at the defect here, since this thin cell's gap is wider or its own atoms hold it."], "conventions": "Edges, levels and orbitals count from each functional's own valence edge of GaAs, where that layer comes nearest to the defect. A formation energy has the Fermi level there, and exchanges atoms with grey As. A solid element has its r²SCAN structure, with rVV10 for As, a dense k-mesh, and no spin unless it's Cr, Mn, Fe, Co or Ni. Atoms keep their numbers in the clean stack. The near atoms' places count from the defect's centre, with z across the layers. Each is at its periodic image nearest that, so a bond may cross the cell's edge. An IAO charge is an atom's charge in our DFT code's intrinsic atomic orbitals. A distortion includes any shift of whole layers against each other, which so small a cell can exaggerate.", "the_site_in_the_clean_stack_in_HSE06": {"atoms": [{"atom": "As146", "bonds_angstrom": ["Al 2.451", "Ga 2.456", "Ga 2.456", "Ga 2.456"], "bond_angles_degrees": [109.4, 109.4, 109.4, 109.5, 109.5, 109.5], "iao_charge": -0.14}], "distances_between_its_neighbours_angstrom": [4.01, 4.01, 4.01, 4.01, 4.01, 4.01]}, "band_edges_eV": {"HSE06": {"GaAs": {"valence": 0.0, "conduction": 1.25}, "Al₀.₂₅Ga₀.₇₅As": {"valence": -0.14, "conduction": 1.43}}, "HISS": {"GaAs": {"valence": 0.0, "conduction": 1.62}, "Al₀.₂₅Ga₀.₇₅As": {"valence": -0.15, "conduction": 1.8}}, "TASK": {"GaAs": {"valence": 0.0, "conduction": 1.56}, "Al₀.₂₅Ga₀.₇₅As": {"valence": -0.16, "conduction": 1.75}}, "r²SCAN": {"GaAs": {"valence": 0.0, "conduction": 0.85}, "Al₀.₂₅Ga₀.₇₅As": {"valence": -0.14, "conduction": 1.06}}, "G₀W₀ from HSE06, in the bulk crystal, on HSE06's scale, with no like correction to the defect's levels": {"known_error": "G₀W₀'s edges aren't shown to be better than the hybrids'. It has no vertex terms or vibrations, its gap of Si is 1.41 eV, or 26% over the 1.12 measured at room temperature, and a start from r²SCAN made seven crystals' gaps 6 to 15% narrower.", "GaAs": {"valence": -0.58, "conduction": 0.91}, "Al₀.₂₅Ga₀.₇₅As": {"valence": -0.73, "conduction": 1.11}}}, "lowest held charges as the Fermi level rises through the gap of GaAs": {"HSE06": ["+1", "−1", "−3"], "HISS": ["+3", "+1", "−1", "−3"], "TASK": ["+1", "0", "−1", "−2", "−3"], "r²SCAN": ["+1", "0", "−1", "−3"]}, "charge_transition_levels": [{"charges": "+3/+2", "eV": {"HSE06": 0.02, "HISS": 0.19, "TASK": -0.12, "r²SCAN": -0.23}, "against GaAs": {"in the gap": ["HSE06", "HISS"], "under the valence edge": ["TASK", "r²SCAN"]}, "in_HSE06": {"both_charges_can_be_the_lowest": false, "mass_weighted_distortion_angstrom_root_u": 4.6, "from the edges of GaAs, eV": {"over_valence": 0.02, "under_conduction": 1.23}, "from the edges of Al₀.₂₅Ga₀.₇₅As, eV": {"over_valence": 0.16, "under_conduction": 1.41}, "at the fixed atoms of charge +3": {"vertical_level_eV": 0.39, "relaxation_energy_eV": 0.38}, "eV in a cell of twice the area": 0.05}}, {"charges": "+3/+1", "eV": {"HSE06": -0.15, "HISS": 0.09, "TASK": -0.31, "r²SCAN": -0.35}, "against GaAs": {"under the valence edge": ["HSE06", "TASK", "r²SCAN"], "in the gap": ["HISS"]}, "in_HSE06": {"both_charges_can_be_the_lowest": true, "mass_weighted_distortion_angstrom_root_u": 13.1, "from the edges of GaAs, eV": {"over_valence": -0.15, "under_conduction": 1.4}, "from the edges of Al₀.₂₅Ga₀.₇₅As, eV": {"over_valence": -0.01, "under_conduction": 1.58}, "eV in a cell of twice the area": -0.13}}, {"charges": "+2/+1", "eV": {"HSE06": -0.31, "HISS": -0.02, "TASK": -0.51, "r²SCAN": -0.47}, "against GaAs": {"under the valence edge": ["HSE06", "HISS", "TASK", "r²SCAN"]}, "in_HSE06": {"both_charges_can_be_the_lowest": false, "mass_weighted_distortion_angstrom_root_u": 10.3, "from the edges of GaAs, eV": {"over_valence": -0.31, "under_conduction": 1.56}, "from the edges of Al₀.₂₅Ga₀.₇₅As, eV": {"over_valence": -0.17, "under_conduction": 1.74}, "at the fixed atoms of charge +2": {"vertical_level_eV": 0.38, "relaxation_energy_eV": 0.69}, "eV in a cell of twice the area": -0.3}}, {"charges": "+1/0", "eV": {"HSE06": 0.67, "HISS": 0.94, "TASK": 0.59, "r²SCAN": 0.4}, "against GaAs": {"in the gap": ["HSE06", "HISS", "TASK", "r²SCAN"]}, "in_HSE06": {"both_charges_can_be_the_lowest": false, "mass_weighted_distortion_angstrom_root_u": 8.0, "from the edges of GaAs, eV": {"over_valence": 0.67, "under_conduction": 0.58}, "from the edges of Al₀.₂₅Ga₀.₇₅As, eV": {"over_valence": 0.81, "under_conduction": 0.76}, "at the fixed atoms of charge +1": {"vertical_level_eV": 1.12, "relaxation_energy_eV": 0.45}, "at the fixed atoms of charge 0": {"vertical_level_eV": 0.23, "relaxation_energy_eV": 0.44}, "eV in a cell of twice the area": 0.77}}, {"charges": "+1/−1", "eV": {"HSE06": 0.64, "HISS": 0.94, "TASK": 0.6, "r²SCAN": 0.4}, "against GaAs": {"in the gap": ["HSE06", "HISS", "TASK", "r²SCAN"]}, "in_HSE06": {"both_charges_can_be_the_lowest": true, "mass_weighted_distortion_angstrom_root_u": 15.8, "note": "The two charges differ in their bonds, so the distortion and any relaxation energy include that rebonding, which may have a barrier.", "from the edges of GaAs, eV": {"over_valence": 0.64, "under_conduction": 0.6}, "from the edges of Al₀.₂₅Ga₀.₇₅As, eV": {"over_valence": 0.78, "under_conduction": 0.79}, "eV in a cell of twice the area": 0.65}}, {"charges": "0/−1", "eV": {"HSE06": 0.62, "HISS": 0.93, "TASK": 0.61, "r²SCAN": 0.4}, "against GaAs": {"in the gap": ["HSE06", "HISS", "TASK", "r²SCAN"]}, "in_HSE06": {"both_charges_can_be_the_lowest": false, "mass_weighted_distortion_angstrom_root_u": 12.3, "note": "The two charges differ in their bonds, so the distortion and any relaxation energy include that rebonding, which may have a barrier.", "from the edges of GaAs, eV": {"over_valence": 0.62, "under_conduction": 0.63}, "from the edges of Al₀.₂₅Ga₀.₇₅As, eV": {"over_valence": 0.76, "under_conduction": 0.81}, "at the fixed atoms of charge 0": {"vertical_level_eV": 0.94, "relaxation_energy_eV": 0.32}, "at the fixed atoms of charge −1": {"vertical_level_eV": 0.08, "relaxation_energy_eV": 0.54}, "eV in a cell of twice the area": 0.52}}, {"charges": "−1/−2", "eV": {"HSE06": 1.15, "HISS": 1.36, "TASK": 1.05, "r²SCAN": 0.85}, "against GaAs": {"in the gap": ["HSE06", "HISS", "TASK", "r²SCAN"]}, "in_HSE06": {"both_charges_can_be_the_lowest": false, "mass_weighted_distortion_angstrom_root_u": 11.0, "note": "The two charges differ in their bonds, so the distortion and any relaxation energy include that rebonding, which may have a barrier.", "from the edges of GaAs, eV": {"over_valence": 1.15, "under_conduction": 0.1}, "from the edges of Al₀.₂₅Ga₀.₇₅As, eV": {"over_valence": 1.29, "under_conduction": 0.28}, "at the fixed atoms of charge −1": {"vertical_level_eV": 1.6, "relaxation_energy_eV": 0.45}, "at the fixed atoms of charge −2": {"vertical_level_eV": 0.71, "relaxation_energy_eV": 0.44}, "eV in a cell of twice the area": 1.32}}, {"charges": "−1/−3", "eV": {"HSE06": 1.12, "HISS": 1.33, "TASK": 1.05, "r²SCAN": 0.84}, "against GaAs": {"in the gap": ["HSE06", "HISS", "TASK", "r²SCAN"]}, "in_HSE06": {"both_charges_can_be_the_lowest": true, "mass_weighted_distortion_angstrom_root_u": 13.0, "note": "The two charges differ in their bonds, so the distortion and any relaxation energy include that rebonding, which may have a barrier.", "from the edges of GaAs, eV": {"over_valence": 1.12, "under_conduction": 0.13}, "from the edges of Al₀.₂₅Ga₀.₇₅As, eV": {"over_valence": 1.26, "under_conduction": 0.32}, "eV in a cell of twice the area": 1.19}}, {"charges": "−2/−3", "eV": {"HSE06": 1.08, "HISS": 1.3, "TASK": 1.06, "r²SCAN": 0.83}, "against GaAs": {"in the gap": ["HSE06", "HISS", "TASK", "r²SCAN"]}, "in_HSE06": {"both_charges_can_be_the_lowest": false, "mass_weighted_distortion_angstrom_root_u": 3.5, "note": "The two charges differ in their bonds, so the distortion and any relaxation energy include that rebonding, which may have a barrier.", "from the edges of GaAs, eV": {"over_valence": 1.08, "under_conduction": 0.17}, "from the edges of Al₀.₂₅Ga₀.₇₅As, eV": {"over_valence": 1.22, "under_conduction": 0.35}, "at the fixed atoms of charge −2": {"vertical_level_eV": 1.43, "relaxation_energy_eV": 0.35}, "at the fixed atoms of charge −3": {"vertical_level_eV": 0.78, "relaxation_energy_eV": 0.3}, "eV in a cell of twice the area": 1.07}}], "U = E(q+1) + E(q−1) − 2E(q), in eV, by q": {"+2": {"HSE06": -0.33, "HISS": -0.21, "TASK": -0.39, "r²SCAN": -0.23}, "+1": {"HSE06": 0.98, "HISS": 0.96, "TASK": 1.1, "r²SCAN": 0.87}, "0": {"HSE06": -0.05, "HISS": -0.01, "TASK": 0.02, "r²SCAN": 0.0}, "−1": {"HSE06": 0.53, "HISS": 0.43, "TASK": 0.44, "r²SCAN": 0.44}, "−2": {"HSE06": -0.07, "HISS": -0.06, "TASK": 0.01, "r²SCAN": -0.02}}, "charge_states": [{"charge": "+3", "formation_energy_eV": {"HSE06": 3.46, "HISS": 3.3, "r²SCAN": 4.13}, "in_HSE06": {"net_spin_moment_mu_B": 0, "atoms": [{"atom": "Al153", "bonds_angstrom": {"As168": 2.385, "As161": 2.385, "As151": 2.394}, "bond_angles_degrees": [118.5, 118.9, 118.9], "iao_charge": 0.44, "iao_charge_in_the_clean_stack": 0.31}, {"atom": "Ga141", "bonds_angstrom": {"As129": 2.387, "As134": 2.391, "As149": 2.396}, "bond_angles_degrees": [118.1, 118.8, 118.8], "iao_charge": 0.25, "iao_charge_in_the_clean_stack": 0.09}, {"atom": "Ga138", "bonds_angstrom": {"As136": 2.388, "As130": 2.391, "As152": 2.396}, "bond_angles_degrees": [118.1, 118.8, 118.8], "iao_charge": 0.25, "iao_charge_in_the_clean_stack": 0.09}, {"atom": "Ga158", "bonds_angstrom": {"As166": 2.389, "As162": 2.39, "As150": 2.404}, "bond_angles_degrees": [118.4, 118.4, 119.1], "iao_charge": 0.25, "iao_charge_in_the_clean_stack": 0.09}], "distances_across_the_defect_angstrom": {"Al153–Ga158": 4.88, "Ga141–Ga138": 4.89, "Ga141–Ga158": 4.91, "Ga138–Ga158": 4.91, "Al153–Ga141": 4.91, "Al153–Ga138": 4.92}, "largest_move_of_a_host_atom_angstrom": {"within 5 Å": 0.56, "beyond": 0.08}, "localised_orbitals": [{"eV": 0.41, "spin": "both", "filling": 0.0, "share_on_the_near_atoms": 0.7, "largest_shares": {"Ga158": 0.15, "Al153": 0.14, "Ga138": 0.12, "Ga141": 0.12}}, {"eV": 1.15, "spin": "both", "filling": 0.0, "share_on_the_near_atoms": 0.57, "largest_shares": {"Ga141": 0.19, "Ga138": 0.18, "Ga139": 0.04, "Ga144": 0.04}}, {"eV": 1.35, "spin": "both", "filling": 0.0, "share_on_the_near_atoms": 0.49, "largest_shares": {"Ga141": 0.11, "Ga138": 0.08, "Ga158": 0.08, "As129": 0.03}}], "included_correction_for_periodic_images_eV": 0.38, "near_atoms_angstrom": {"Ga158": [1.72, -1.72, 1.76], "Ga141": [1.72, 1.73, -1.74], "Ga138": [-1.73, -1.72, -1.74], "Al153": [-1.73, 1.73, 1.75], "As150": [2.85, -2.85, -0.04], "As151": [-2.86, 2.86, -0.04], "As149": [2.85, 2.87, 0.04], "As152": [-2.87, -2.85, 0.04], "As161": [0.05, 2.85, 2.88], "As168": [-2.85, -0.05, 2.88], "As130": [0.03, -2.86, -2.89], "As134": [2.86, -0.03, -2.89], "As166": [2.86, 0.05, 2.88], "As162": [-0.05, -2.86, 2.88], "As129": [-0.04, 2.86, -2.89], "As136": [-2.86, 0.05, -2.89], "Ga126": [1.4, -1.4, -4.35]}}, "change of HSE06's formation energy in a cell of twice the area, eV": -0.04}, {"charge": "+2", "formation_energy_eV": {"HSE06": 3.48, "HISS": 3.5, "r²SCAN": 3.9}, "in_HSE06": {"net_spin_moment_mu_B": 1, "atoms": [{"atom": "Al153", "bonds_angstrom": {"As168": 2.43, "As161": 2.43, "As151": 2.441}, "bond_angles_degrees": [110.7, 110.8, 110.8], "iao_charge": 0.25, "iao_charge_in_the_clean_stack": 0.31}, {"atom": "Ga141", "bonds_angstrom": {"As129": 2.398, "As149": 2.402, "As134": 2.405}, "bond_angles_degrees": [116.2, 116.7, 117.6], "iao_charge": 0.2, "iao_charge_in_the_clean_stack": 0.09}, {"atom": "Ga138", "bonds_angstrom": {"As136": 2.398, "As152": 2.402, "As130": 2.405}, "bond_angles_degrees": [116.1, 116.7, 117.6], "iao_charge": 0.2, "iao_charge_in_the_clean_stack": 0.09}, {"atom": "Ga158", "bonds_angstrom": {"As166": 2.405, "As162": 2.406, "As150": 2.423}, "bond_angles_degrees": [114.9, 114.9, 116.6], "iao_charge": 0.15, "iao_charge_in_the_clean_stack": 0.09}], "distances_across_the_defect_angstrom": {"Al153–Ga158": 4.25, "Al153–Ga138": 4.35, "Al153–Ga141": 4.35, "Ga138–Ga158": 4.58, "Ga141–Ga158": 4.58, "Ga141–Ga138": 4.65}, "largest_move_of_a_host_atom_angstrom": {"within 5 Å": 0.39, "beyond": 0.05}, "hirshfeld_spins": {"Al153": 0.3, "Ga158": 0.14, "Ga138": 0.09, "Ga141": 0.09}, "hyperfine_couplings_MHz": [{"atom": "Al153", "isotope": "Al-27", "isotropic": 163.2, "principal_values": [140.3, 140.5, 208.8]}, {"atom": "Ga158", "isotope": "Ga-69", "isotropic": 58.3, "principal_values": [33.7, 33.9, 107.4]}, {"atom": "Ga138", "isotope": "Ga-69", "isotropic": 19.9, "principal_values": [6.8, 7.0, 45.8]}, {"atom": "Ga141", "isotope": "Ga-69", "isotropic": 19.3, "principal_values": [6.5, 6.7, 44.6]}], "localised_orbitals": [{"eV": -0.46, "spin": "up", "filling": 1.0, "share_on_the_near_atoms": 0.52, "largest_shares": {"Al153": 0.16, "Ga158": 0.09, "Ga138": 0.06, "Ga141": 0.05}}, {"eV": 0.39, "spin": "down", "filling": 0.0, "share_on_the_near_atoms": 0.74, "largest_shares": {"Al153": 0.18, "Ga158": 0.15, "Ga138": 0.11, "Ga141": 0.11}}, {"eV": 1.11, "spin": "up", "filling": 0.0, "share_on_the_near_atoms": 0.61, "largest_shares": {"Ga141": 0.2, "Ga138": 0.19, "Ga139": 0.04, "Ga144": 0.04}}, {"eV": 1.26, "spin": "down", "filling": 0.0, "share_on_the_near_atoms": 0.58, "largest_shares": {"Ga141": 0.19, "Ga138": 0.18, "Ga139": 0.04, "Ga144": 0.04}}], "included_correction_for_periodic_images_eV": 0.18, "near_atoms_angstrom": {"Al153": [-1.43, 1.43, 1.45], "Ga158": [1.57, -1.57, 1.62], "Ga138": [-1.66, -1.63, -1.63], "Ga141": [1.63, 1.66, -1.63], "As151": [-2.82, 2.82, -0.01], "As150": [2.82, -2.82, -0.02], "As161": [0.01, 2.82, 2.83], "As168": [-2.82, -0.01, 2.84], "As130": [0.02, -2.84, -2.85], "As134": [2.84, -0.02, -2.85], "As166": [2.85, 0.04, 2.87], "As162": [-0.04, -2.85, 2.87], "As149": [2.85, 2.86, 0.04], "As136": [-2.86, 0.05, -2.86], "As152": [-2.87, -2.85, 0.04], "As129": [-0.05, 2.86, -2.86], "Ga126": [1.4, -1.4, -4.31]}}, "change of HSE06's formation energy in a cell of twice the area, eV": -0.01}, {"charge": "+1", "formation_energy_eV": {"HSE06": 3.17, "HISS": 3.48, "r²SCAN": 3.43}, "in_HSE06": {"net_spin_moment_mu_B": 0, "atoms": [{"atom": "Al153", "bonds_angstrom": {"As168": 2.47, "As151": 2.479, "As161": 2.558}, "bond_angles_degrees": [99.3, 99.4, 106.8], "iao_charge": 0.2, "iao_charge_in_the_clean_stack": 0.31}, {"atom": "Ga141", "bonds_angstrom": {"As134": 2.394, "As129": 2.395, "As149": 2.4}, "bond_angles_degrees": [116.8, 117.9, 117.9], "iao_charge": 0.23, "iao_charge_in_the_clean_stack": 0.09}, {"atom": "Ga138", "bonds_angstrom": {"As152": 2.513, "As136": 2.518, "As130": 2.618}, "bond_angles_degrees": [95.6, 95.7, 103.2], "iao_charge": -0.05, "iao_charge_in_the_clean_stack": 0.09}, {"atom": "Ga158", "bonds_angstrom": {"As162": 2.399, "As166": 2.404, "As150": 2.405}, "bond_angles_degrees": [115.2, 117.3, 117.5], "iao_charge": 0.2, "iao_charge_in_the_clean_stack": 0.09}], "distances_across_the_defect_angstrom": {"Al153–Ga138": 2.99, "Ga138–Ga158": 4.01, "Ga141–Ga138": 4.09, "Al153–Ga158": 4.11, "Al153–Ga141": 4.19, "Ga141–Ga158": 4.73}, "largest_move_of_a_host_atom_angstrom": {"within 5 Å": 0.58, "beyond": 0.17}, "localised_orbitals": [{"eV": 1.1, "spin": "both", "filling": 0.0, "share_on_the_near_atoms": 0.62, "largest_shares": {"Ga141": 0.17, "Ga158": 0.1, "Ga138": 0.09, "Al153": 0.06}}, {"eV": 1.46, "spin": "both", "filling": 0.0, "share_on_the_near_atoms": 0.59, "largest_shares": {"Ga141": 0.16, "Ga158": 0.12, "Ga138": 0.06, "Al153": 0.05}}, {"eV": 1.58, "spin": "both", "filling": 0.0, "share_on_the_near_atoms": 0.55, "largest_shares": {"Ga158": 0.12, "Al153": 0.12, "Ga138": 0.09, "As130": 0.04}}], "included_correction_for_periodic_images_eV": 0.06, "near_atoms_angstrom": {"Ga138": [-1.32, -1.01, -1.01], "Al153": [-1.39, 1.1, 1.11], "Ga158": [1.61, -1.66, 1.64], "Ga141": [1.67, 1.7, -1.69], "As130": [-0.07, -2.63, -2.64], "As161": [-0.06, 2.64, 2.66], "As136": [-2.8, 0.03, -2.77], "As152": [-2.8, -2.77, 0.0], "As168": [-2.81, -0.03, 2.79], "As151": [-2.81, 2.79, -0.02], "As166": [2.85, 0.02, 2.84], "As150": [2.85, -2.85, -0.03], "As134": [2.86, -0.02, -2.86], "As149": [2.87, 2.87, 0.02], "As162": [-0.05, -2.89, 2.86], "As129": [-0.05, 2.88, -2.87], "Ga126": [1.36, -1.42, -4.23]}}, "change of HSE06's formation energy in a cell of twice the area, eV": 0.0, "higher_forms_without_the_electronic_search": {"r²SCAN": [{"eV_higher": 0.03, "net_spin_moment_mu_B": 0}, {"eV_higher": 0.12, "net_spin_moment_mu_B": 0}]}}, {"charge": "0", "formation_energy_eV": {"HSE06": 3.84, "HISS": 4.42, "r²SCAN": 3.83}, "in_HSE06": {"net_spin_moment_mu_B": 1, "atoms": [{"atom": "Al153", "bonds_angstrom": {"As151": 2.501, "As168": 2.571, "As161": 2.59}, "bond_angles_degrees": [93.2, 97.8, 99.1], "iao_charge": 0.18, "iao_charge_in_the_clean_stack": 0.31}, {"atom": "Ga141", "bonds_angstrom": {"As149": 2.48, "As129": 2.494, "As134": 2.544}, "bond_angles_degrees": [100.9, 101.2, 107.3], "iao_charge": -0.02, "iao_charge_in_the_clean_stack": 0.09}, {"atom": "Ga138", "bonds_angstrom": {"As152": 2.492, "As136": 2.504, "As130": 2.574}, "bond_angles_degrees": [98.6, 98.9, 106.2], "iao_charge": -0.03, "iao_charge_in_the_clean_stack": 0.09}, {"atom": "Ga158", "bonds_angstrom": {"As150": 2.399, "As166": 2.404, "As162": 2.405}, "bond_angles_degrees": [116.3, 116.5, 117.7], "iao_charge": 0.21, "iao_charge_in_the_clean_stack": 0.09}], "distances_across_the_defect_angstrom": {"Al153–Ga138": 3.01, "Al153–Ga141": 3.15, "Ga141–Ga138": 3.6, "Al153–Ga158": 4.01, "Ga138–Ga158": 4.12, "Ga141–Ga158": 4.17}, "largest_move_of_a_host_atom_angstrom": {"within 5 Å": 0.64, "beyond": 0.17}, "hirshfeld_spins": {"Ga141": 0.23, "Ga138": 0.17, "As149": 0.06, "As152": 0.06}, "hyperfine_couplings_MHz": [{"atom": "Ga141", "isotope": "Ga-69", "isotropic": 1520.5, "principal_values": [1473.7, 1480.2, 1607.7]}, {"atom": "Ga138", "isotope": "Ga-69", "isotropic": 1316.8, "principal_values": [1282.8, 1290.6, 1377.1]}, {"atom": "As152", "isotope": "As-75", "isotropic": 178.3, "principal_values": [161.2, 165.5, 208.1]}, {"atom": "As149", "isotope": "As-75", "isotropic": 167.0, "principal_values": [148.5, 153.0, 199.6]}], "localised_orbitals": [{"eV": 0.24, "spin": "up", "filling": 1.0, "share_on_the_near_atoms": 0.66, "largest_shares": {"Ga141": 0.18, "Ga138": 0.14, "Al153": 0.06, "As149": 0.06}}, {"eV": 0.94, "spin": "down", "filling": 0.0, "share_on_the_near_atoms": 0.65, "largest_shares": {"Ga141": 0.18, "Ga138": 0.15, "Al153": 0.07, "As149": 0.05}}, {"eV": 1.47, "spin": "up", "filling": 0.0, "share_on_the_near_atoms": 0.59, "largest_shares": {"Ga158": 0.23, "Al153": 0.07, "Ga138": 0.05, "Ga141": 0.05}}, {"eV": 1.52, "spin": "down", "filling": 0.0, "share_on_the_near_atoms": 0.6, "largest_shares": {"Ga158": 0.25, "Al153": 0.05, "Ga141": 0.05, "Ga138": 0.05}}], "included_correction_for_periodic_images_eV": 0.0, "near_atoms_angstrom": {"Al153": [-1.17, 1.11, 0.92], "Ga138": [-1.39, -1.11, -1.1], "Ga141": [1.18, 1.4, -1.17], "Ga158": [1.65, -1.65, 1.63], "As161": [-0.04, 2.67, 2.65], "As130": [-0.08, -2.67, -2.67], "As168": [-2.7, 0.02, 2.67], "As134": [2.71, 0.07, -2.71], "As151": [-2.77, 2.77, -0.04], "As136": [-2.83, 0.03, -2.8], "As129": [-0.02, 2.84, -2.81], "As152": [-2.83, -2.82, 0.0], "As149": [2.83, 2.84, 0.0], "As166": [2.88, 0.03, 2.84], "As162": [-0.03, -2.88, 2.84], "As150": [2.87, -2.87, -0.04], "Ga126": [1.38, -1.38, -4.17]}}, "change of HSE06's formation energy in a cell of twice the area, eV": 0.11, "higher_forms_without_the_electronic_search": {"r²SCAN": [{"eV_higher": 0.13, "net_spin_moment_mu_B": 1}, {"eV_higher": 0.3, "net_spin_moment_mu_B": 1}]}}, {"charge": "−1", "formation_energy_eV": {"HSE06": 4.46, "HISS": 5.35, "r²SCAN": 4.24}, "in_HSE06": {"net_spin_moment_mu_B": 0, "atoms": [{"atom": "Al153", "bonds_angstrom": {"As161": 2.466, "As151": 2.475, "As168": 2.632, "Ga141": 2.809}, "bond_angles_degrees": [96.4, 97.3, 100.7, 101.7, 107.1, 149.3], "iao_charge": 0.24, "iao_charge_in_the_clean_stack": 0.31}, {"atom": "Ga141", "bonds_angstrom": {"As149": 2.486, "As129": 2.505, "As134": 2.715, "Al153": 2.809}, "bond_angles_degrees": [93.6, 93.7, 104.3, 105.9, 106.3, 148.2], "iao_charge": -0.04, "iao_charge_in_the_clean_stack": 0.09}, {"atom": "Ga138", "bonds_angstrom": {"As152": 2.475, "As130": 2.495, "As136": 2.678, "Ga158": 2.823}, "bond_angles_degrees": [95.6, 96.5, 102.1, 103.5, 107.2, 147.8], "iao_charge": 0.0, "iao_charge_in_the_clean_stack": 0.09}, {"atom": "Ga158", "bonds_angstrom": {"As162": 2.48, "As150": 2.491, "As166": 2.688, "Ga138": 2.823}, "bond_angles_degrees": [94.4, 96.7, 102.7, 103.2, 107.3, 148.4], "iao_charge": 0.03, "iao_charge_in_the_clean_stack": 0.09}], "distances_across_the_defect_angstrom": {"Al153–Ga141": 2.81, "Ga138–Ga158": 2.82, "Al153–Ga158": 3.57, "Al153–Ga138": 3.58, "Ga141–Ga158": 3.58, "Ga141–Ga138": 3.62}, "new_bonds_angstrom": {"Ga138–Ga158": 2.82, "Ga141–Al153": 2.81}, "largest_move_of_a_host_atom_angstrom": {"within 5 Å": 0.66, "beyond": 0.19}, "localised_orbitals": [{"eV": 0.12, "spin": "both", "filling": 1.0, "share_on_the_near_atoms": 0.59, "largest_shares": {"Ga141": 0.1, "Ga138": 0.08, "Ga158": 0.06, "Al153": 0.05}}, {"eV": 1.61, "spin": "both", "filling": 0.0, "share_on_the_near_atoms": 0.57, "largest_shares": {"Ga158": 0.15, "Ga138": 0.14, "As136": 0.05, "As166": 0.05}}], "included_correction_for_periodic_images_eV": 0.01, "near_atoms_angstrom": {"Ga141": [0.98, 1.51, -0.94], "Ga158": [0.97, -1.5, 1.01], "Al153": [-1.03, 1.47, 1.03], "Ga138": [-1.04, -1.5, -0.98], "As134": [2.62, 0.11, -2.59], "As166": [2.62, -0.09, 2.59], "As136": [-2.62, -0.07, -2.6], "As168": [-2.62, 0.09, 2.6], "As150": [2.79, -2.84, -0.03], "As161": [0.02, 2.85, 2.78], "As151": [-2.79, 2.84, -0.02], "As130": [0.01, -2.85, -2.79], "As129": [-0.01, 2.86, -2.8], "As162": [-0.04, -2.88, 2.8], "As149": [2.83, 2.87, 0.01], "As152": [-2.84, -2.88, 0.02], "Ga126": [1.43, -1.38, -4.14]}}, "change of HSE06's formation energy in a cell of twice the area, eV": 0.01, "higher_forms_without_the_electronic_search": {"r²SCAN": [{"eV_higher": 0.04, "net_spin_moment_mu_B": 0, "new_bonds_angstrom": {"Ga138–Ga158": 2.85, "Ga141–Al153": 2.81}}, {"eV_higher": 0.25, "net_spin_moment_mu_B": 0, "new_bonds_angstrom": {"Ga138–Ga141": 2.82}}, {"eV_higher": 0.28, "net_spin_moment_mu_B": 0, "new_bonds_angstrom": {"Ga138–Al153": 2.72, "Al153–Ga158": 2.85}}, {"eV_higher": 0.4, "net_spin_moment_mu_B": 0, "new_bonds_angstrom": {"Ga138–Ga141": 2.57, "Ga138–Ga158": 2.78}, "broken_bonds_angstrom": {"Ga138–As152": 3.17}}]}}, {"charge": "−2", "formation_energy_eV": {"HSE06": 5.61, "HISS": 6.71, "r²SCAN": 5.08}, "in_HSE06": {"net_spin_moment_mu_B": 1, "atoms": [{"atom": "Al153", "bonds_angstrom": {"As151": 2.672, "Ga141": 2.686, "Ga138": 2.687, "As161": 2.736, "As168": 2.737}, "iao_charge": 0.12, "iao_charge_in_the_clean_stack": 0.31}, {"atom": "Ga141", "bonds_angstrom": {"As149": 2.485, "As129": 2.543, "As134": 2.611, "Al153": 2.686}, "bond_angles_degrees": [96.3, 97.4, 104.2, 106.1, 112.0, 137.0], "iao_charge": -0.06, "iao_charge_in_the_clean_stack": 0.09}, {"atom": "Ga138", "bonds_angstrom": {"As152": 2.485, "As136": 2.543, "As130": 2.611, "Al153": 2.687}, "bond_angles_degrees": [96.3, 97.5, 104.2, 106.1, 112.0, 137.0], "iao_charge": -0.06, "iao_charge_in_the_clean_stack": 0.09}, {"atom": "Ga158", "bonds_angstrom": {"As162": 2.485, "As166": 2.485, "As150": 2.524}, "bond_angles_degrees": [102.8, 102.8, 109.3], "iao_charge": 0.02, "iao_charge_in_the_clean_stack": 0.09}], "distances_across_the_defect_angstrom": {"Al153–Ga141": 2.69, "Al153–Ga138": 2.69, "Al153–Ga158": 3.08, "Ga141–Ga138": 3.6, "Ga138–Ga158": 3.62, "Ga141–Ga158": 3.63}, "new_bonds_angstrom": {"Ga138–Al153": 2.69, "Ga141–Al153": 2.69}, "largest_move_of_a_host_atom_angstrom": {"within 5 Å": 1.07, "beyond": 0.22}, "hirshfeld_spins": {"Ga158": 0.28, "Al153": 0.1, "As166": 0.06, "As162": 0.06}, "hyperfine_couplings_MHz": [{"atom": "Ga158", "isotope": "Ga-69", "isotropic": 1447.0, "principal_values": [1381.1, 1386.2, 1573.6]}, {"atom": "Ga138", "isotope": "Ga-69", "isotropic": 317.0, "principal_values": [304.5, 311.7, 335.0]}, {"atom": "Ga141", "isotope": "Ga-69", "isotropic": 305.7, "principal_values": [293.5, 300.5, 323.1]}, {"atom": "As166", "isotope": "As-75", "isotropic": 113.8, "principal_values": [93.0, 96.7, 151.6]}], "localised_orbitals": [{"eV": 0.47, "spin": "up", "filling": 1.0, "share_on_the_near_atoms": 0.66, "largest_shares": {"Ga141": 0.14, "Ga138": 0.14, "Al153": 0.09, "As149": 0.05}}, {"eV": 0.54, "spin": "down", "filling": 1.0, "share_on_the_near_atoms": 0.66, "largest_shares": {"Ga141": 0.14, "Ga138": 0.14, "Al153": 0.09, "As149": 0.05}}, {"eV": 0.73, "spin": "up", "filling": 1.0, "share_on_the_near_atoms": 0.69, "largest_shares": {"Ga158": 0.21, "Al153": 0.08, "As166": 0.06, "As162": 0.05}}, {"eV": 1.49, "spin": "down", "filling": 0.0, "share_on_the_near_atoms": 0.66, "largest_shares": {"Ga158": 0.22, "Al153": 0.09, "As166": 0.05, "As162": 0.05}}], "included_correction_for_periodic_images_eV": 0.08, "near_atoms_angstrom": {"Al153": [-0.86, 0.86, 0.7], "Ga138": [-1.43, -1.12, -1.03], "Ga141": [1.12, 1.43, -1.03], "Ga158": [1.26, -1.26, 1.4], "As161": [-0.03, 2.62, 2.62], "As168": [-2.62, 0.03, 2.62], "As134": [2.68, 0.1, -2.65], "As130": [-0.1, -2.68, -2.65], "As151": [-2.68, 2.68, -0.01], "As150": [2.77, -2.77, 0.04], "As136": [-2.85, 0.0, -2.81], "As129": [0.0, 2.85, -2.81], "As166": [2.87, -0.01, 2.82], "As162": [0.0, -2.87, 2.82], "As149": [2.87, 2.86, 0.0], "As152": [-2.86, -2.87, 0.0], "Ga126": [1.37, -1.37, -4.11]}}, "change of HSE06's formation energy in a cell of twice the area, eV": 0.17, "higher_forms_without_the_electronic_search": {"r²SCAN": [{"eV_higher": 0.32, "net_spin_moment_mu_B": 1, "new_bonds_angstrom": {"Ga138–Ga141": 2.42, "Ga138–Al153": 2.56, "Ga138–Ga158": 2.48}, "broken_bonds_angstrom": {"As130–Ga138": 3.59, "As136–Ga138": 3.65, "Ga138–As152": 3.74}}]}}, {"charge": "−3", "formation_energy_eV": {"HSE06": 6.69, "HISS": 8.01, "r²SCAN": 5.91}, "in_HSE06": {"net_spin_moment_mu_B": 0, "atoms": [{"atom": "Al153", "bonds_angstrom": {"Ga158": 2.595, "Ga138": 2.599, "Ga141": 2.6}, "bond_angles_degrees": [86.5, 88.8, 88.9], "iao_charge": 0.07, "iao_charge_in_the_clean_stack": 0.31}, {"atom": "Ga141", "bonds_angstrom": {"As149": 2.506, "As129": 2.524, "As134": 2.597, "Al153": 2.6}, "bond_angles_degrees": [97.0, 98.7, 106.6, 109.6, 111.1, 131.1], "iao_charge": -0.06, "iao_charge_in_the_clean_stack": 0.09}, {"atom": "Ga138", "bonds_angstrom": {"As152": 2.506, "As136": 2.523, "As130": 2.597, "Al153": 2.599}, "bond_angles_degrees": [96.9, 98.7, 106.6, 109.6, 111.2, 131.0], "iao_charge": -0.06, "iao_charge_in_the_clean_stack": 0.09}, {"atom": "Ga158", "bonds_angstrom": {"As166": 2.498, "As162": 2.499, "Al153": 2.595, "As150": 2.606}, "bond_angles_degrees": [97.4, 97.5, 108.4, 110.4, 110.4, 130.7], "iao_charge": -0.06, "iao_charge_in_the_clean_stack": 0.09}, {"atom": "As151", "bonds_angstrom": {"Ga137": 2.44, "Ga143": 2.44, "Ga159": 2.483}, "bond_angles_degrees": [102.0, 102.0, 106.2], "iao_charge": -0.16, "iao_charge_in_the_clean_stack": -0.14}, {"atom": "As161", "bonds_angstrom": {"Ga173": 2.444, "Ga157": 2.454, "Ga169": 2.478}, "bond_angles_degrees": [101.6, 103.5, 105.0], "iao_charge": -0.15, "iao_charge_in_the_clean_stack": -0.14}, {"atom": "As168", "bonds_angstrom": {"Ga170": 2.444, "Ga160": 2.454, "Ga175": 2.478}, "bond_angles_degrees": [101.6, 103.5, 105.0], "iao_charge": -0.15, "iao_charge_in_the_clean_stack": -0.14}], "distances_across_the_defect_angstrom": {"Al153–Ga158": 2.59, "Al153–Ga138": 2.6, "Al153–Ga141": 2.6, "Ga141–Ga138": 3.56, "Ga141–Ga158": 3.63, "Ga138–Ga158": 3.64}, "new_bonds_angstrom": {"Ga138–Al153": 2.6, "Ga141–Al153": 2.6, "Al153–Ga158": 2.59}, "broken_bonds_angstrom": {"As151–Al153": 2.96, "Al153–As161": 2.84, "Al153–As168": 2.83}, "largest_move_of_a_host_atom_angstrom": {"within 5 Å": 1.36, "beyond": 0.25}, "localised_orbitals": [{"eV": 0.68, "spin": "both", "filling": 1.0, "share_on_the_near_atoms": 0.66, "largest_shares": {"Ga141": 0.14, "Ga138": 0.13, "Al153": 0.1, "As149": 0.05}}, {"eV": 0.82, "spin": "both", "filling": 1.0, "share_on_the_near_atoms": 0.67, "largest_shares": {"Ga158": 0.16, "Al153": 0.1, "As151": 0.06, "Ga138": 0.05}}], "included_correction_for_periodic_images_eV": 0.22, "near_atoms_angstrom": {"Al153": [-0.61, 0.61, 0.68], "Ga141": [1.09, 1.43, -1.11], "Ga138": [-1.43, -1.09, -1.11], "Ga158": [1.14, -1.14, 1.47], "As168": [-2.6, 0.03, 2.62], "As161": [-0.03, 2.6, 2.62], "As151": [-2.66, 2.65, 0.03], "As134": [2.69, 0.11, -2.68], "As130": [-0.11, -2.69, -2.68], "As150": [2.71, -2.71, 0.1], "As149": [2.85, 2.84, -0.01], "As152": [-2.84, -2.85, -0.01], "As129": [-0.03, 2.88, -2.84], "As136": [-2.88, 0.03, -2.84], "As162": [0.04, -2.9, 2.85], "As166": [2.9, -0.04, 2.85], "Ga126": [1.37, -1.37, -4.12], "Ga170": [-1.42, -1.46, 4.17], "Ga173": [1.46, 1.42, 4.17], "Ga160": [-4.19, -1.42, 1.44], "Ga157": [1.42, 4.19, 1.44], "Ga137": [-1.48, 4.24, -1.41], "Ga143": [-4.24, 1.48, -1.41], "Ga175": [-4.1, 1.33, 4.09], "Ga169": [-1.33, 4.1, 4.09], "Ga159": [-4.15, 4.15, 1.33]}}, "change of HSE06's formation energy in a cell of twice the area, eV": 0.16, "higher_forms_without_the_electronic_search": {"HSE06": [{"eV_higher": 0.22, "net_spin_moment_mu_B": 0, "new_bonds_angstrom": {"Ga138–Ga141": 2.42, "Ga138–Al153": 2.44, "Ga138–Ga158": 2.41}, "broken_bonds_angstrom": {"As130–Ga138": 3.79, "As136–Ga138": 3.77, "Ga138–As152": 3.78}}], "r²SCAN": [{"eV_higher": 0.19, "net_spin_moment_mu_B": 0, "new_bonds_angstrom": {"Ga138–Ga141": 2.4, "Ga138–Al153": 2.43, "Ga138–Ga158": 2.39}, "broken_bonds_angstrom": {"As130–Ga138": 3.85, "As136–Ga138": 3.83, "Ga138–As152": 3.83}}]}}], "charges_tried_and_not_held": {"r²SCAN": {"−4": "an electron lay in the stack's own empty states, wholly or in part"}}, "agreement_of_the_functionals": {"formation_energies_of_one_sign": "7 of 7"}, "run_times": ["r²SCAN relaxation in our DFT code (192 atoms): 116 s on 16 vCPUs (AMD EPYC).", "search of the defect's forms with the learned potential PET-MAD, 2 runs (191 atoms): 186 to 223 s each on 16 vCPUs (AMD EPYC).", "r²SCAN single point with a search for lower states in our DFT code (192 atoms): 127 s on 32 vCPUs (AMD EPYC).", "r²SCAN rough single points on the proposed forms in our DFT code, 5 runs (191 atoms): 253 to 297 s each on 16 vCPUs (AMD EPYC 9755, Intel Xeon 6975P-C).", "r²SCAN relaxation in our DFT code, 62 runs (191 atoms): 12 to 42 s each on one H100.", "relaxations with a learned potential, and not DFT, 14 runs (191 atoms): 5 to 22 s each on one shared H100.", "r²SCAN single point with a search for lower states in our DFT code, 7 runs (191 atoms): 15 to 19 s each on one H100.", "HSE06 relaxation in our DFT code (192 atoms): 215 s on 32 vCPUs (AMD EPYC).", "HSE06 single point with a search for lower states in our DFT code, 18 runs (191 to 192 atoms): 52 to 67 s each on one H100.", "HSE06 relaxation in our DFT code, 17 runs (191 to 383 atoms): 17 to 167 s each on one H100.", "HISS single point with a search for lower states in our DFT code, 8 runs (191 to 192 atoms): 65 to 76 s each on one H100.", "TASK single point with a search for lower states in our DFT code, 7 runs (191 atoms): 15 to 21 s each on one H100.", "TASK single point with a search for lower states in our DFT code (192 atoms): 129 s on 32 vCPUs (AMD EPYC).", "HSE06 relaxation in our DFT code (384 atoms): 46 s on one H200."]}